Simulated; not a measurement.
{"formula": "ScO2", "space_group": "C2/m", "property": "point defect", "of": {"defect": "C on O's site", "site": ["O", "4i", 0.4012, 0, 0.5452]}, "method": {"name": "r²SCAN supercell at one k-point, searched from several starting structures in PBEsol, corrected for its size, and set against HSE06's band edges", "program": "VASP 6.6.1, with our DFT code for the band edges and the permittivity, and pydefect 0.10.1 for the correction", "known_error": "Twenty-four acceptors' levels were 0.26 eV from measured ones on average, and mostly too deep; formation energies were 0.5 eV off for Schottky and Frenkel pairs, nearly all in halides, and a like calculation of neutral oxygen vacancies was 0.8 eV off."}, "notes": ["The remaining notes are on the crystal's structure and ground state.", "The gap in r²SCAN is typically 20 to 30% too narrow, by our tests."], "caution": "Some of these results are doubtful; see the notes after them.", "structure": {"cell": {"a": 6.569, "b": 3.368, "c": 5.746, "beta": 95.8}, "sites": [["Sc", "4i", 0.1784, 0, 0.2254], ["O", "4i", 0.1426, 0, 0.8536], ["O", "4i", 0.4012, 0, 0.5452]], "relaxed_in": "r²SCAN", "starting_structure": "a calculated one from the Open Quantum Materials Database"}, "values": {"host_band_gap_eV": 5.32, "stable_charges": null, "transition_levels": [{"charges": "+2/+1", "above_valence_band_eV": 0.95, "below_conduction_band_eV": 4.36}, {"charges": "+1/0", "above_valence_band_eV": null, "below_conduction_band_eV": null}], "formation_energy_with_fermi_level_at_valence_band_top_eV": {"+2": 3.54, "+1": 4.5, "0": null}, "formation_energy_with_fermi_level_in_mid_gap_eV": 7.15, "growth_for_these_energies": {"chemical_potentials_from_elements_at_0_K_eV": {"C": -4.12, "O": 0.0}, "in_equilibrium_with": ["the phases into which the crystal would decompose, in its place", "solid Sc₂O₃ from the Materials Project", "solid Sc₂(CO₃)₃ (structure by analogy)"]}, "unpaired_electrons": {"+2": 0, "+1": 1, "0": 0}}, "ground_state": {"method": "r²SCAN", "program": "our DFT code", "energy_above_hull_meV_per_atom": 77, "magnetic_order": "none"}, "notes_on_the_results": {"notes": ["Charges from +2 to −2 were calculated, in a supercell of 96 atoms whose images lie 10.7 Å apart. There, at one mean-value k-point, away from Γ, VASP relaxed 19 defect structures with PBEsol, and then, with r²SCAN, the best at each charge that the defect held. A relaxation stops, often at its first step in the second functional, once it is predicted to gain under 4 meV more in the first or 8 meV in the second, and that gain is counted. One that runs out of steps may have up to 50 meV left. The size correction (after Kumagai and Oba) uses a static permittivity of 12.0 to 13.6 by axis. Of two sites it is on the one that is lowest at a charge of −2, by 1.05 eV in PBEsol. Its other charges were started only there, and on another site its levels may differ.", "Aligned by the mean electrostatic potential, HSE06's valence-band top lies 0.81 eV below r²SCAN's, and its conduction-band bottom 0.56 eV above r²SCAN's, whose gap is 3.94 eV with the supercell's settings. Unless it is said below, a deep level stays put while those edges move, so its depth changes by that edge's shift.", "At a charge of −2, it has 2 O at 1.38 to 1.49 Å, where O had 1 O at 1.45 Å (of which 1 O is now 2.68 Å away), and lies 1.2 Å off the site, and one O atom has moved 1.1 Å towards the defect's site. At a charge of −1, with one unpaired electron and 61% of the atoms' spin on one C and one Sc, it has 2 O at 1.34 to 1.38 Å, where O had 1 O at 1.45 Å (of which 1 O is now 2.79 Å away), and lies 1.4 Å off the site, and one O atom has moved 1.2 Å towards the defect's site. At a charge of +1, with one unpaired electron and 67% of the atoms' spin on one O, it has 3 O at 1.26 to 1.31 Å, where O had 1 O at 1.45 Å (of which 1 O is now 2.89 Å away), and lies 1.5 Å off the site, and 2 O atoms have moved 0.8 to 1.0 Å towards the defect's site. At a charge of +2, it has 2 O at 1.27 to 1.34 Å, where O had 1 O at 1.45 Å, and lies 0.8 Å off the site, and one O atom has moved 0.7 Å towards the defect's site.", "By these energies the crystal can't form from O₂ at 1000 K and 1 bar (−1.10 eV for O), so, of the growths that its competing phases allow, the one that needs the least of that gas is taken, whether or not it is the best. These energies put the crystal 73 meV per atom above its competing phases of other formulas, so it is taken as level with them, which narrows the chemical potentials' range or fixes them.", "The following capture's numbers are only for information, and aren't settled, since the energy of one of its two charges isn't. At a charge of −1 the defect can capture a hole from the valence-band top, which frees 3.40 eV. The atoms then move, by 2.4 amu^½ Å in mass-weighted distance, and give 1.28 eV to phonons, so the emission peaks at 2.13 eV. Of that relaxation, 0.27 eV is the correction for the cell's size, mostly for the ions' polarisation beyond it. The motion and its forces are only those within the cell. By the forces that set off that motion, the phonons' mean energy is 85 meV, and so the Huang–Rhys factor is 15. That makes the band 0.77 eV wide at half its height in the cold, and 0.80 eV at 300 K. The two states' parabolas cross 0.89 eV up, which is the classical barrier to capture without light. Any error in HSE06's gap passes into these energies. This capture is at the level (0/−1), 3.40 eV above the valence-band top and 1.91 eV below the conduction-band bottom. That isn't among the levels above, since the state at a charge of 0 misses being stable by 0.23 eV where it comes nearest. In that state, it has 2 O at 1.28 to 1.32 Å, where O had 1 O at 1.45 Å (of which 1 O is now 2.88 Å away), and lies 1.4 Å off the site, and one O atom has moved 1.4 Å towards the defect's site.", "At a charge of −1, but for the move of the conduction-band bottom to HSE06's, electrons are bound hardly more deeply than in the perfect crystal, if at all, and may lie on the host. So that charge isn't counted. The closed shell at a charge of 0 came out unstable beside a stable open one, from whose structure it wasn't started. So a lower form or spin of it may have been missed, and its energy and levels aren't settled. Whether a charge more negative than 0 is stable isn't known, since that turns on an energy that this method can't give.", "These numbers aren't settled, and are only for information. The charges that came out stable are +2, +1, −1 and −2. With the Fermi level at the valence-band top, the formation energy came out at 8.36 eV at a charge of 0, 11.76 eV at −1 and 15.75 eV at −2. Counted from the valence-band top, the runs put the level (+1/−1) at 3.63 eV and the level (−1/−2) at 3.99 eV.", "No growth is in equilibrium with so unstable a crystal. Its own atoms' chemical potentials are on average 0.07 eV higher than those that are used, and one element's may be many times that, which would shift the formation energies, but not the levels.", "Only the nearest neighbours are listed, so longer bonds may be left out. HSE06 often makes so wide a gap too narrow, by a few tenths of an eV or, in the widest, by over 2 eV, so levels may lie further from one edge or both than is given, and one just inside the true gap may be missed. The edges' error also passes into the formation energies of charged states, and of those with a shallow or localised carrier."]}, "run_times": {"this_property": ["Our DFT code, r²SCAN single point (6 atoms, 160 k-points): 4 s on 4 vCPUs (Intel Xeon 6975P-C).", "Our DFT code, HSE06 single point with band energies (6 atoms, 100 k-points, bands at 8 k-points): 19 s on 16 vCPUs (AMD EPYC).", "Our DFT code, r²SCAN single point with band energies (6 atoms, 300 k-points, bands at 4 k-points): 3 s on 4 vCPUs (AMD EPYC 9R45).", "Our DFT code, r²SCAN DFPT Γ-point phonons, permittivity and Born charges with their ground state (6 atoms, 160 k-points, further k-points of its own for the field's response): 13 s on 4 vCPUs (Intel Xeon 6975P-C).", "pydefect, finite-size charge corrections, 19 runs: 2 to 3 s each on 4 vCPUs (AMD EPYC), summing to 44 s.", "Its runs, timed or not, include those on the perfect crystal, and any on an element, but not those behind its hull of competing phases."]}}